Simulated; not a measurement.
{"formula": "Na4IrO4", "space_group": "I4/m", "property": "electric field gradients and quadrupole couplings", "method": {"name": "r²SCAN", "program": "dft", "known_error": "These runs use the DFT code's usual PAW data, as the ground state did."}, "notes": ["The gradients are for atoms at rest. Vzz is the tensor's principal value of largest size. A coupling is the size of eQVzz/h, for the isotope's tabulated quadrupole moment Q (Stone, IAEA, INDC(NDS)-0833, 2021).", "Spin–orbit coupling is left out, which can move the gradients at and beside Ir. In our tests it moved some heavy elements' by next to nothing, and Bi's in Bi₂Se₃ by over half.", "The gradients are those of the magnetic state, whose order, uneven filling of the orbitals or slight distortion can give a site a gradient or an asymmetry that the structure's symmetry forbids. Where it makes a site's atoms differ, the largest is given. An NQR line leaves out the hyperfine field of that order, which would split it.", "The gradient at Ir depends on how its open d shell is filled, which spin–orbit coupling, left out here, can change. In our tests on four salts of Fe with nearly degenerate d orbitals, the splittings were mostly 1.6 to 3 times too large.", "The remaining notes are on the crystal's structure and ground state.", "With spin–orbit coupling a gap in r²SCAN is usually too narrow, so it needn't be nearer the real one than the gap without.", "The magnetic orders were compared without spin–orbit coupling, which is strong on Ir, and can change which is lowest.", "r²SCAN can choose the wrong magnetic order, or give one to a crystal that really has none."], "caution": "The crystal's structure or ground state is in some doubt; see the notes after the results.", "structure": {"cell": {"a": 7.105, "c": 4.703}, "sites": [["Na", "8h", 0.1966, 0.4085, 0], ["Ir", "2a", 0, 0, 0], ["O", "8h", 0.0846, 0.7441, 0]], "relaxed_in": "r²SCAN", "starting_structure": "a calculated one from the Materials Project"}, "values": {"sites": {"Na": {"Vzz_1e21_V_per_m2": 0.95, "asymmetry": 0.25, "isotope": "23Na", "quadrupole_coupling_size_MHz": 2.39, "highest_NQR_line_MHz": 1.21}, "Ir": {"Vzz_1e21_V_per_m2": 54.1, "asymmetry": 0.0, "Vzz_axis": "along c", "isotope": "191Ir", "quadrupole_coupling_size_MHz": 1068, "highest_NQR_line_MHz": 534}, "O": {"Vzz_1e21_V_per_m2": -7.42, "asymmetry": 0.28, "isotope": "17O", "quadrupole_coupling_size_MHz": 4.6, "highest_NQR_line_MHz": 1.36}}}, "ground_state": {"method": "r²SCAN", "program": "dft", "energy_above_hull_meV_per_atom": 0, "magnetic_order": "antiferromagnetic"}, "notes_on_the_results": {"notes": ["By Löwdin's projections in the DFT code, Ir's d orbitals hold 7.00 electrons, and dxy + dx²−y² − (dxz + dyz)/2 − dz² is −0.76, with z along the axis of Vzz. These counts move charge from anions to cations, so they compare only between sites with like neighbours, and to about 0.03 electron. A positive imbalance makes Vzz more positive, but uneven p orbitals, which aren't counted, often outweigh it.", "The gradient at Ir is less sure than the known error says.", "The remaining notes are on the crystal's structure and ground state.", "Learned potentials relaxed some other structures of this formula and put them higher, and DFT didn't calculate them, so one may still be lower.", "Without a U, the gap in r²SCAN of a compound with moments on an open d shell can be several times too narrow."]}, "run_times": {"this_property": ["r²SCAN single point with electric field gradients (18 atoms, 160 k-points, spin-polarised): 17 s on 4 vCPUs (Intel Xeon).", "r²SCAN single point (18 atoms, 160 k-points, spin-polarised): 13 s on 16 vCPUs (AMD EPYC).", "Together these used 4.6 vCPU-minutes."]}}